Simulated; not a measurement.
{"formula": "Cr2RhIr", "space_group": "Pmmm", "property": "altermagnetism and spin splitting", "method": {"name": "r²SCAN", "program": "dft", "known_error": "Its classing of a given order agreed with a second analysis for all 137 antiferromagnets in our tests, so it is as sure as the calculated order and structure."}, "notes": ["In the calculated order, spins are opposed in all of the Cr–Cr pairs at 2.72 Å and in none at 3.69 Å. The real crystal's pattern can be another.", "The values leave out spin–orbit coupling.", "The remaining notes are on the crystal's structure and ground state.", "r²SCAN puts the magnetic metals Cr, Fe and Co too low in energy beside many of their compounds, so one that has been made can seem unstable, most of all where that element is among its competing phases.", "r²SCAN can give a metal moments that are too large, or that the real one lacks, and can choose the wrong order.", "r²SCAN's large moments on Cr made several metals' volumes over 5% too large in our tests."], "structure": {"cell": {"a": 2.716, "b": 3.687, "c": 5.435}, "sites": [["Cr", "2q", 0, 0, 0.251], ["Rh", "1f", 0.5, 0.5, 0], ["Ir", "1h", 0.5, 0.5, 0.5]], "relaxed_in": "r²SCAN", "starting_structure": "a calculated one from the Alexandria database"}, "values": {"is_altermagnet": false, "largest_spin_moment_within_a_sphere_μB": 2.78}, "ground_state": {"method": "r²SCAN", "program": "dft", "energy_above_hull_meV_per_atom": 11, "magnetic_order": "antiferromagnetic"}, "notes_on_the_results": {"notes": ["It isn't an altermagnet, since a translation takes one spin's atoms to the other's, which makes the two spins' bands the same at every k-point. None of the orders that were searched is one."]}}